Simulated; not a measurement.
{"formula": "PtGeS4", "space_group": "C2/m", "property": "band gap under pressure", "method": {"name": "r²SCAN+rVV10, from cells of slightly less and more volume with the shape and atoms relaxed, at 0 K", "program": "dft", "known_error": "In our tests of r²SCAN on nine mostly stiff crystals without moments, the gap's dE/d ln V was on average 1.0 eV from the measured one and its dE/dP 7 meV per GPa, though a soft crystal's error per GPa can be many times that."}, "notes": ["Its molecules, chains or layers are only weakly bound to one another, so the modulus, and any slope per GPa, is rough.", "The slopes leave out spin–orbit coupling, which can change them.", "The remaining notes are on the crystal's structure and ground state.", "The gap in r²SCAN+rVV10 is typically 20 to 30% too narrow, by our tests."], "values": {"gap_slope_with_pressure_meV_per_GPa": null, "gap_slope_with_log_volume_eV": null, "least_direct_gap_slope_with_log_volume_eV": 1.99, "hydrostatic_bulk_modulus_GPa": 32.0}, "structure": {"cell": {"a": 11.443, "b": 3.477, "c": 5.988, "beta": 100.33}, "sites": [["Pt", "2a", 0, 0, 0], ["Ge", "2d", 0, 0.5, 0.5], ["S", "4i", 0.1191, 0, 0.3687], ["S", "4i", 0.3859, 0, 0.1257]], "relaxed_in": "r²SCAN+rVV10", "starting_structure": "a calculated one from the Alexandria database"}, "ground_state": {"method": "r²SCAN+rVV10", "program": "dft", "energy_above_hull_meV_per_atom": 12, "band_gap_eV": 1.33, "band_gap_with_spin_orbit_eV": 1.37, "magnetic_order": "none"}, "notes_on_the_results": {"notes": ["With 2% less and more volume (steps of 0.02 in ln V), and the shape and atoms relaxed, the pressure changes by +0.72 and −0.56 GPa, which is a bulk modulus of 32.0 GPa. Each 1% of volume changes a by 0.80%, b by 0.08% and c by 0.09%, and the angles too.", "The r²SCAN+rVV10 gap changes by −47 meV when squeezed and by +14 meV when stretched. Those make no single slope, as the top of the valence bands moves to another k-point when squeezed. The squeezed side alone gives a dE/d ln V of 2.35 eV and the stretched side 0.72, and neither counts as a result.", "The least direct gap changes by −38 meV when squeezed and by +42 meV when stretched, so its dE/d ln V is 1.99 eV and its dE/dP is −62.0 meV per GPa."]}, "run_times": {"this_property": ["r²SCAN+rVV10 relaxation in a fixed cell, 9 runs (6 atoms, 384 k-points): from 7 s (2 steps) to 11 s (4 steps) on 16 vCPUs (AMD EPYC), summing to 83 s.", "r²SCAN+rVV10 single point with band energies, 3 runs (6 atoms, 80 k-points, bands at 67 k-points): 8 to 10 s each on 4 vCPUs (AMD EPYC), summing to 27 s.", "Together these used 24 vCPU-minutes."]}}